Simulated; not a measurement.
{"subject": "α-Ga₂O₃ with Nb on 6.25% of the Ga sites (2.6×10²¹ cm⁻³)", "series": ["Dopants on 6.25% of the Ga sites of α-Ga₂O₃ (2.6×10²¹ cm⁻³)", "Nb on Ga in α-Ga₂O₃"], "host": {"name": "α-Ga₂O₃", "space_group": "R-3c", "conventional_vectors_ang": {"a": [4.986, 0.0, 0.0], "b": [-2.493, 4.318, 0.0], "c": [0.0, 0.0, 13.444]}, "about": "Its lattice was relaxed beforehand in our DFT code, with r²SCAN.", "conduction_edge_at": "Γ", "valence_edge_at": "0.45 of the way from Γ to X"}, "cell": {"about": "One neutral dopant in a periodic cell with the undoped lattice, so the dopants form an ordered array, all of them substitutional, with no pairs, clusters or compensating defects. It doesn't show whether so much can be dissolved, or how much of it would be active in a real sample. In particular, one neutral dopant can't form a negative DX centre by taking another's electron.", "formula": "Ga15O24Nb", "nearest_dopants_apart_ang": 7.3, "vectors_ang": [[0.0, -5.757, -4.481], [-4.986, -2.878, 4.481], [-4.986, 2.878, -4.481]]}, "structure": {"method": "r²SCAN in VASP 6.6.1 (our patched build), on a k-mesh of 4×4×4, shifted off Γ, with our own optimiser. PBEsol first relaxed 6 starts with no symmetry in a cell of 80 atoms: the dopant on its site, with its neighbours moved out or in, with a bond broken in either of two ways, and shaken. r²SCAN then relaxed the lowest few there, each with the symmetry that it nearly had, and the best once more with no symmetry and a bond stretched. That search was repeated in a cell of 40 atoms, where free electrons cost more, and its best form, if new, was tried too. The lowest, and up to five others that might be lower at this concentration, were then relaxed in this cell. A form with less symmetry is taken only if it's lower by about 0.03 eV. In r²SCAN, a dopant whose valence differs from the replaced atom's began with a moment, and unless one is given lost it, or was lower without it. A hybrid's own relaxation, which wasn't run, might trap a carrier that this leaves free. On a k-mesh of 6×6×6, shifted off Γ, the best form's forces were large, so it was relaxed again there.", "known_error": "The search can miss a lower form for a dopant with two or more spare electrons. ", "site": "Ga site, beside 6 O", "point_group": "3", "keeps_the_site's_symmetry": true, "dopant's_move_ang": 0.01, "bonds_ang": ["O 2.059", "O 2.059", "O 2.059", "O 2.144", "O 2.144", "O 2.144"], "moment_bohr_magnetons": 1.93, "the_replaced_atom's_bonds_ang": ["O 1.927", "O 1.927", "O 1.927", "O 2.071", "O 2.071", "O 2.071"], "atoms_near_the_dopant_ang": ["Nb 0.000 0.000 0.000", "O -1.856 0.133 -0.881", "O 0.813 -1.674 -0.881", "O 1.043 1.541 -0.881", "O -0.759 -1.360 1.473", "O 1.558 0.022 1.473", "O -0.798 1.338 1.473", "Ga 0.000 0.000 2.901", "Ga -0.008 -2.917 0.593", "Ga 2.530 1.452 0.593", "Ga -2.522 1.465 0.593", "O -1.515 -2.867 -0.795", "O 3.240 0.121 -0.795", "O -1.725 2.745 -0.795", "Ga -2.519 -1.466 -1.662", "Ga 2.530 -1.449 -1.663", "Ga -0.010 2.915 -1.662", "O 1.731 -0.132 -3.051", "O -0.751 1.565 -3.051", "O -0.980 -1.433 -3.051", "Ga 2.481 1.452 -2.241", "Ga -2.498 1.422 -2.241", "Ga 0.017 -2.875 -2.241"]}, "lattice_strain": {"method": "r²SCAN in VASP 6.6.1 (our patched build): the doped cell's stress, less the undoped cell's and corrected for the plane waves' cutoff and the forces left on its atoms, over the host's stiffness. This is the strain that would free the cell, to first order, averaged over the dopant's orientations. It includes the free carriers' own effect. The bands below are at the undoped lattice, and the gap's further change is the undoped host's under this strain, in r²SCAN.", "known_error": "Against measured lattices, for 17 dopants in Si, Ge, diamond, GaAs, GaSb and two oxides, the median error in the strain over the dopants' density was 0.25 Å³, or 9%, with every sign right, which passed our check. In those oxides, Nb's in SrTiO₃ was 1% too large, and Sn's in In₂O₃ 37% too small. It has no layered host. ", "mean_linear_strain_percent": 0.717, "by_axis_percent": {"across c": 0.711, "along c": 0.73}, "linear_strain_over_the_dopants'_density_ang3": 2.77, "gap's_further_change_eV": -0.241}, "bands": {"method": "Each method is a self-consistent run in VASP 6.6.1 (our patched build) on the structure above, with a Gaussian smearing of 0.08 eV and no spin–orbit coupling. Our own script unfolds its orbitals by projecting them on the host's Bloch states. A doped cell's band edge is where most of the weight of the host's edge state has gone, so the dopant's own states may lie in the gap beyond it. Where the dopant splits degenerate states, an edge or valley is the mean of those that fold onto one k-point of the cell. Changes are from the same cell with no dopant, and an edge's own shift is against the mean potential at the cores of the host's atoms beyond the dopant's neighbours. A share on an atom is that of the weight within all the atoms' spheres. Carriers count as free where over half of their orbital (or 35%, if that gives a whole number of them) lies on the host's few states nearest the edge, or nearly all on its nearest dozen, and the edge itself holds some. Two filled orbitals that share one such state evenly count as one. The plane waves reach 430 eV, with the PAW files Ga_d_GW, Nb_sv and O_GW. The undoped host's Fermi surface for that many carriers comes from fine k-meshes of its primitive cell, in the same method, at 0 K, and gives the rigid bands' values. The unfolded band's shift and slope at one pair of k-points then give the values with the dopant, and those with the same carriers in a uniform background in its place. Those points lie away from the array's Bragg planes, on HSE06's surface for the nearest of 0.5, 1, 2 or 3 carriers in the cell. An ordered array also slows an orbital just by mixing in the host's states that it folds nearby, as a random alloy wouldn't. So the slope is divided by that which the same mixture of up to 14 of the nearest would have in the rigid bands. The Fermi level and the edges keep the array's repulsion between those states, except among nearly level ones, whose mean is taken. The optical mass is ne²/ε₀ωp², with ωp unscreened, so a measured plasma edge lies lower by about √ε∞. It has no enhancement by phonons. None of these functionals has the carriers' dynamical screening, which narrows a real doped crystal's gap, and only the hybrid has part of their exchange. The array folds host states near the conduction edge onto each other, and the dopant's self-consistent potential mixes them. The scattering potential is the root-mean-square matrix element between those that first become nearly level, about 1.91 eV from the edge and 0.86 Å⁻¹ apart, times the cell's volume. Where a second band is nearly level at the same wavevector, the mean includes the element with it too, which may be zero by symmetry. In the Born approximation the rate of scattering between them goes as its square. It isn't a mobility, and says nothing of scattering between other states. It's left out where the dopant mixes them strongly with further levels. Levels are from the doped cell's valence edge, and their ranges are over the k-points that were run. The dopant's own are the states with over a quarter of their weight on it, within the energies that were looked at.", "known_error": "The masses missed our check against measured plasma energies: for 10 pairs of host and dopant, HSE06's median error was 32%, and the meta-GGAs' 19 to 34%. In HSE06, Mo in In₂O₃ got no mass, and counts as a miss. P in Ge was within 1%, Sn in In₂O₃ about 10% too light, C in GaAs 45% too heavy, and Nb in SrTiO₃ 65% too light. Two labs' masses for Al in ZnO themselves differ by a factor of 1.8. The rise of the absorption edge, or of the Fermi level over the valence edge, missed our check: for 10 donors in oxides and GaN, HSE06's was always above the measured one, by a median of 0.24 eV, or 82%, and the meta-GGAs' by 0.23 to 0.29 eV. It had the right order in 39 of the 41 pairs of one lab's samples that differ by over 0.05 eV. The gap's narrowing by carriers missed our check: for Si in β-Ga₂O₃ and Zn in GaAs, HSE06 gave only about 12% of that inferred from measurements, and the meta-GGAs about 5%. Which of a dopant's carriers are bound, and its own levels, weren't checked against measurements, and one dopant in a cell can't be a mixture of charge states. Mo on 6.25% of In₂O₃'s In sites has no free electrons here in HSE06, though measured Mo-doped films have 2 to 5×10²⁰ cm⁻³. In our tests on F in ZnO and Al in Si, a cutoff of 620 eV with finer grids moved the meta-GGAs' change of gap, Fermi level and mass by at most 1%. For Al in 54 atoms of Si, a finer k-mesh moved HSE06's by 3%, 1% and under 1%. The array's shape matters. For 147 dopants in two shapes of cell, scaled to one concentration, r²SCAN's change of gap differed by a median of 0.012 eV (28% of it), and for one in ten by over 0.04 eV, or more than its own size. Between two shapes of cell, for 120 donors and acceptors in r²SCAN, the dopant's effect on the Fermi level differed by a median of 0.006 eV (2% of its depth), and for one in ten by over 0.04 eV (9%). Its effect on the mass differed by under 4% of the mass for nine in ten. ", "HSE06, a screened hybrid": {"k_mesh": "3×3×3, through Γ", "spin": "It was started with a moment, and the array's moments are all parallel. An edge's level is the two spins' mean.", "outcome": "It gives no free carriers.", "moment_bohr_magnetons": {"cell": 2.0, "in_the_dopant's_sphere": 1.52, "in_its_neighbours'": 0.04}, "undoped_gap_eV": 4.616, "gap_change_eV": 0.301, "conduction_edge": {"shift_eV": 0.22, "weight_kept_percent": 93, "on_the_dopant_percent": 0.7, "minority_spin_over_majority_eV": 0.037}, "valence_edge": {"shift_eV": -0.082, "weight_kept_percent": 94, "on_the_dopant_percent": 0.2, "minority_spin_over_majority_eV": 0.017}, "gap_between_the_cell's_filled_and_empty_bands_at_the_k_points_run_eV": 0.64, "scattering_potential_for_electrons_eV_ang3": 17.0, "impurity_bands_in_the_gap": [{"spin": "majority", "mean_eV": 4.22, "range_eV": [4.18, 4.26], "filled_percent": 100, "on_the_dopant_percent": 80, "on_its_neighbours_percent": 11, "can_hold_electrons": 2}], "dopant's_own_levels": [{"shell": "d", "lies": "in the gap", "spin": "majority", "mean_eV": 4.22, "range_eV": [4.18, 4.26], "filled_percent": 100, "on_the_dopant_percent": 80}, {"shell": "d", "lies": "in the conduction band", "spin": "majority", "mean_eV": 6.39, "range_eV": [6.29, 6.53], "filled_percent": 0, "on_the_dopant_percent": 72}, {"shell": "d", "lies": "in the conduction band", "spin": "minority", "mean_eV": 7.09, "range_eV": [7.01, 7.16], "filled_percent": 0, "on_the_dopant_percent": 77}, {"shell": "d", "lies": "in the conduction band", "spin": "minority", "mean_eV": 7.72, "range_eV": [7.51, 8.02], "filled_percent": 0, "on_the_dopant_percent": 59}], "energies_looked_at_eV": [-1.1, 8.4], "notes": ["The cell's own gap is narrower than that between these edges, since other states lie between them."]}, "r²SCAN, a meta-GGA": {"k_mesh": "6×6×6, shifted off Γ", "spin": "It was started with a moment, and the array's moments are all parallel. An edge's level is the two spins' mean.", "outcome": "States that aren't host-like lie at the Fermi level and pin it, so each dopant gives about 0.03 free electrons to the host's conduction band, or 7.8×10¹⁹ cm⁻³. That is our estimate of what the band holds once it has one Fermi level with those states, whose own levels are held fixed. The run's coarse k-mesh counts 0.07. It's more sensitive still to the dopant's bonds, which are r²SCAN's in every method. ", "moment_bohr_magnetons": {"cell": 1.93, "in_the_dopant's_sphere": 1.45, "in_its_neighbours'": 0.06}, "undoped_gap_eV": 3.513, "gap_change_eV": 0.297, "conduction_edge": {"shift_eV": 0.211, "weight_kept_percent": 93, "on_the_dopant_percent": 0.8, "minority_spin_over_majority_eV": 0.038}, "valence_edge": {"shift_eV": -0.086, "weight_kept_percent": 94, "on_the_dopant_percent": 0.2, "minority_spin_over_majority_eV": 0.014}, "free_electrons": {"with_the_dopant": {"fermi_level_above_the_conduction_edge_eV": 0.252, "fermi_level_above_the_valence_edge_eV": 4.062}, "undoped_with_rigid_bands": {"fermi_level_above_the_conduction_edge_eV": 0.253, "optical_mass_in_electron_masses": 0.276, "optical_mass_by_axis": {"across c": 0.273, "along c": 0.283}, "unscreened_plasma_energy_eV": 0.623, "states_at_the_fermi_level_per_eV_cm3": 5e+20}, "rigid_bands'_change_with_spin_orbit_coupling": {"fermi_level's_depth_eV": 0.0, "optical_mass_percent": 0}}, "scattering_potential_for_electrons_eV_ang3": 16.0, "dopant's_own_levels": [{"shell": "d", "lies": "in the conduction band", "spin": "majority", "mean_eV": 4.03, "range_eV": [3.97, 4.08], "filled_percent": 96, "on_the_dopant_percent": 79}, {"shell": "d", "lies": "in the conduction band", "spin": "majority", "mean_eV": 4.89, "range_eV": [4.79, 4.98], "filled_percent": 0, "on_the_dopant_percent": 78}, {"shell": "d", "lies": "in the conduction band", "spin": "minority", "mean_eV": 5.62, "range_eV": [5.44, 5.76], "filled_percent": 0, "on_the_dopant_percent": 74}, {"shell": "d", "lies": "in the conduction band", "spin": "minority", "mean_eV": 6.33, "range_eV": [6.11, 6.69], "filled_percent": 0, "on_the_dopant_percent": 64}], "energies_looked_at_eV": [-1.1, 7.3], "notes": ["We couldn't follow the unfolded band at the sampled k-points, where the dopant mixes strongly with it or another band crosses it, so it's given no mass, and its Fermi level takes the host's band as rigid beyond the edge."]}, "TASK, a meta-GGA made for band gaps": {"k_mesh": "6×6×6, shifted off Γ", "spin": "It was started with a moment, and the array's moments are all parallel. An edge's level is the two spins' mean.", "outcome": "It gives no free carriers.", "moment_bohr_magnetons": {"cell": 2.0, "in_the_dopant's_sphere": 1.59, "in_its_neighbours'": -0.04}, "undoped_gap_eV": 4.581, "gap_change_eV": 0.292, "conduction_edge": {"shift_eV": 0.212, "weight_kept_percent": 93, "on_the_dopant_percent": 0.9, "minority_spin_over_majority_eV": 0.071}, "valence_edge": {"shift_eV": -0.08, "weight_kept_percent": 94, "on_the_dopant_percent": 0.3, "minority_spin_over_majority_eV": 0.009}, "gap_between_the_cell's_filled_and_empty_bands_at_the_k_points_run_eV": 0.296, "conduction_band_at_the_level_that_one_electron_for_each_dopant_would_reach": {"slope_over_the_undoped_band's": 0.86, "with_only_the_seven_nearest_put_down_to_the_array": 0.85, "with_the_array's_own_slowing": 0.81, "weight_kept_percent": 77, "on_the_dopant_percent": 12.0, "mostly_in_its_shell": "d", "on_the_replaced_atom_when_undoped_percent": 3.3}, "scattering_potential_for_electrons_eV_ang3": 21.0, "impurity_bands_in_the_gap": [{"spin": "majority", "mean_eV": 4.5, "range_eV": [4.46, 4.54], "filled_percent": 100, "on_the_dopant_percent": 80, "on_its_neighbours_percent": 10, "can_hold_electrons": 2}], "dopant's_own_levels": [{"shell": "d", "lies": "in the gap", "spin": "majority", "mean_eV": 4.5, "range_eV": [4.47, 4.54], "filled_percent": 100, "on_the_dopant_percent": 80}, {"shell": "d", "lies": "in the conduction band", "spin": "majority", "mean_eV": 5.43, "range_eV": [5.35, 5.55], "filled_percent": 0, "on_the_dopant_percent": 78}, {"shell": "d", "lies": "in the conduction band", "spin": "minority", "mean_eV": 7.17, "range_eV": [6.64, 7.72], "filled_percent": 0, "on_the_dopant_percent": 70}], "energies_looked_at_eV": [-1.1, 8.4], "notes": ["The cell's own gap is narrower than that between these edges, since other states lie between them."]}, "LAK, a meta-GGA made for gaps and bonding": {"k_mesh": "6×6×6, shifted off Γ", "spin": "It was started with a moment, and the array's moments are all parallel. An edge's level is the two spins' mean.", "outcome": "It gives no free carriers.", "moment_bohr_magnetons": {"cell": 2.0, "in_the_dopant's_sphere": 1.52, "in_its_neighbours'": 0.07}, "undoped_gap_eV": 3.833, "gap_change_eV": 0.303, "conduction_edge": {"shift_eV": 0.225, "weight_kept_percent": 93, "on_the_dopant_percent": 0.8, "minority_spin_over_majority_eV": 0.043}, "valence_edge": {"shift_eV": -0.077, "weight_kept_percent": 94, "on_the_dopant_percent": 0.3, "minority_spin_over_majority_eV": 0.014}, "gap_between_the_cell's_filled_and_empty_bands_at_the_k_points_run_eV": -0.01, "scattering_potential_for_electrons_eV_ang3": 17.0, "dopant's_own_levels": [{"shell": "d", "lies": "in the gap", "spin": "majority", "mean_eV": 4.08, "range_eV": [4.05, 4.12], "filled_percent": 100, "on_the_dopant_percent": 80}, {"shell": "d", "lies": "in the conduction band", "spin": "majority", "mean_eV": 5.12, "range_eV": [5.01, 5.22], "filled_percent": 0, "on_the_dopant_percent": 79}, {"shell": "d", "lies": "in the conduction band", "spin": "minority", "mean_eV": 5.97, "range_eV": [5.77, 6.09], "filled_percent": 0, "on_the_dopant_percent": 77}, {"shell": "d", "lies": "in the conduction band", "spin": "minority", "mean_eV": 6.75, "range_eV": [6.5, 7.06], "filled_percent": 0, "on_the_dopant_percent": 65}], "energies_looked_at_eV": [-1.1, 7.6], "notes": ["The cell's own gap is negative, as its filled and empty bands overlap."]}, "agreement": "The methods disagree on the number of free carriers. At the undoped lattice the gap widens in HSE06, r²SCAN, TASK and LAK."}, "run_times": ["PBEsol relaxation of a doped cell in VASP, 6 runs (80 atoms): 439 to 867 s each on 16 vCPUs (AMD EPYC, Intel Xeon).", "r²SCAN relaxation of a doped cell in VASP, 10 runs (40 to 80 atoms): 712 to 7,606 s each on 32 vCPUs (AMD EPYC, Intel Xeon).", "PBEsol relaxation of a doped cell in VASP, 6 runs (40 atoms): 102 to 357 s each on 8 vCPUs (AMD EPYC, Intel Xeon).", "r²SCAN stress of the doped cell in VASP, 2 runs (40 atoms): 1,261 to 1,295 s each on 32 vCPUs (AMD EPYC, Intel Xeon).", "r²SCAN stress of the undoped cell in VASP (40 atoms): 767 s on 16 vCPUs (AMD EPYC).", "r²SCAN bands of the doped cell in VASP (40 atoms): 960 s on 32 vCPUs (Intel Xeon).", "r²SCAN bands of the undoped cell in VASP (40 atoms): 551 s on 16 vCPUs (Intel Xeon).", "TASK bands of the doped cell in VASP (40 atoms): 1,438 s on 32 vCPUs (AMD EPYC).", "TASK bands of the undoped cell in VASP (40 atoms): 724 s on 16 vCPUs (AMD EPYC).", "LAK bands of the doped cell in VASP (40 atoms): 954 s on 32 vCPUs (AMD EPYC).", "LAK bands of the undoped cell in VASP (40 atoms): 763 s on 16 vCPUs (AMD EPYC).", "HSE06 bands of the doped cell in VASP (40 atoms): 8,086 s on 32 vCPUs (AMD EPYC).", "HSE06 bands of the undoped cell in VASP (40 atoms): 5,121 s on 32 vCPUs (AMD EPYC)."]}